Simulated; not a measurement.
{"property": "segregation of a dopant, solute or vacancy to a planar fault", "host": "Ti", "host_structure": "hcp", "fault": "I2 stacking fault on (0 0 0 1)", "guest": "Ag on a site of Ti", "series": ["Guests on sites of Ti at the I2 stacking fault on (0 0 0 1) in hcp Ti"], "definition": "A segregation energy is that of the cell with the guest at a site, less that with it at the reference, 10.5 Å from the fault's middle. A negative one means that the fault binds the guest.", "method": "r²SCAN, with plane waves and PAW, in a fixed periodic cell of 120 sites, in which the faults lie 23 Å apart and the guest 10.2 Å from its images. The learned potential PET-MAD, which knows no charge, relaxed 15 starts, with the guest or its neighbours pushed off each site. r²SCAN relaxed every atom, from each ideal site, keeping each start's symmetry. The plane waves faded out smoothly about a cutoff of 420 eV, with Gaussian smearing of 0.2 eV, and energies are taken to zero width. It was relaxed on 3×3×1 k-points, and its energy is on 6×6×2. The DFT code's search for lower electronic states ran on each final structure, on the coarser mesh, and included magnetic ones. PBEsol and RPBE repeated the main sites as single points on r²SCAN's structures, at 330 and 330 eV. The structures were scaled by 0.989 for PBEsol and 1.011 for RPBE, which brings the pure host to that functional's own volume. There is no spin–orbit coupling, and no vibration or temperature. Neighbours are listed out to 3.51 Å, or to 1.22 times the nearest one's distance if that is more.", "known_errors": "No segregation energy has been checked directly. The changes that they imply in an intrinsic fault's energy missed their check against four measured alloys of Cu and Ag, with 5 to 10% of solute: all fell, as measured, but the median error was 75% (8 mJ/m²), and the three of Cu fell too far. Wider or longer cells, or denser k-meshes, moved the energies of ten substitutional solutes in nonmagnetic elemental metals by 0.005 eV (5%) on average, and at most by 0.02. Larger cells weren't tried in compounds. A search with three times the starts and no symmetry changed one of 13 cases drawn at random, none of them an interstitial, by over 0.01 eV. That was Ni in TiN, by 0.06, which can leave its site in several directions. A metal's expansion is an estimate, corrected by the finer mesh's stress and a guessed stiffness, and can differ by 0.05 Å from its relaxed structure's.", "doubts": ["Some of these results are doubtful; see the notes after them."], "segregation_energy_on_the_site_nearest_the_fault's_middle_eV": {"r2SCAN": -0.293, "PBEsol": -0.217, "RPBE": -0.249}, "agreement": "The methods agree on the sign. They span 0.076, or 30% of their mean size.", "sites": [{"height_ang": -1.17, "segregation_energy_eV": {"r2SCAN": -0.293, "PBEsol": -0.217, "RPBE": -0.249}, "r2SCAN": {"without_the_guest": {"stacking": "cubic", "neighbours_ang": "3 Ti at 2.888, 3 Ti at 2.895, 6 Ti at 2.936"}, "neighbours_ang": "3 Ti at 2.928, 3 Ti at 2.941, 6 Ti at 2.972", "move_off_the_site_ang": 0.03, "moment_muB": -0.01, "segregation_on_the_coarser_mesh_eV": -0.271}}, {"height_ang": -3.51, "segregation_energy_eV": {"r2SCAN": -0.213, "PBEsol": -0.197, "RPBE": -0.179}, "r2SCAN": {"without_the_guest": {"stacking": "hexagonal", "neighbours_ang": "3 Ti at 2.883, 3 Ti at 2.888, 6 Ti at 2.936"}, "neighbours_ang": "3 Ti at 2.887, 3 Ti at 2.906, 6 Ti at 2.960", "move_off_the_site_ang": 0.03, "segregation_on_the_coarser_mesh_eV": -0.198}}, {"height_ang": -5.84, "segregation_energy_eV": {"r2SCAN": -0.025}, "r2SCAN": {"without_the_guest": {"stacking": "hexagonal", "neighbours_ang": "3 Ti at 2.868, 3 Ti at 2.883, 6 Ti at 2.936"}, "neighbours_ang": "6 Ti at 2.888, 6 Ti at 2.952", "move_off_the_site_ang": 0.01, "segregation_on_the_coarser_mesh_eV": -0.03}}, {"height_ang": -8.16, "segregation_energy_eV": {"r2SCAN": 0.007}, "r2SCAN": {"without_the_guest": {"stacking": "hexagonal", "neighbours_ang": "3 Ti at 2.868, 3 Ti at 2.876, 6 Ti at 2.936"}, "neighbours_ang": "5 Ti at 2.886, 1 Ti at 2.889, 6 Ti at 2.949", "move_off_the_site_ang": 0.0, "segregation_on_the_coarser_mesh_eV": 0.006}}, {"height_ang": -10.48, "role": "the reference", "stands_at_eV": 0.0, "r2SCAN": {"without_the_guest": {"stacking": "hexagonal", "neighbours_ang": "3 Ti at 2.871, 3 Ti at 2.876, 6 Ti at 2.936"}, "neighbours_ang": "6 Ti at 2.887, 6 Ti at 2.948", "move_off_the_site_ang": 0.01}}], "change_in_the_fault's_energy_for_each_percent_of_those_sites_mJ_per_m2": {"about": "It's an estimate for dilute guests spread at random, with no segregation. One part sums the energies on the 6 atomic planes of Ti nearest the fault, and is uncertain by about 0.9, from the reference alone. The other is from the fault's own stress, as each per cent changes the lattice by −0.014%, taken as alike along all axes.", "r2SCAN": -22.9, "its_parts": {"from_the_sites": -22.8, "from_the_lattice": -0.1}}, "relaxation_volume_at_the_reference_from_the_cell's_pressure_r2SCAN_ang3": -0.7, "clean_fault_r2SCAN": {"energy_mJ_per_m2": 343, "expansion_along_the_normal_ang": 0.08, "volume_for_each_site_ang3": 17.38}, "perfect_crystal_r2SCAN": {"space_group": "P6_3/mmc (194)", "unstrained_cell_to_which_the_indices_refer": {"a_ang": 2.936, "b_ang": 2.936, "c_ang": 4.639, "alpha": 90.0, "beta": 90.0, "gamma": 120.0}, "bulk_modulus_at_fixed_shape_and_sites_GPa": 117}, "structures_r2SCAN": {"about": "The atoms are those nearest the guest, in Å from it, with z along the fault's normal.", "cell_ang": [[8.808, -5.085, 0.0], [0.0, 10.17, 0.0], [-1.468, -0.848, 23.278]], "at_a_height_of_-1.17_ang": ["Ag 0.000 0.000 0.000", "Ti 0.004 -1.722 2.367", "Ti -1.489 0.864 2.367", "Ti 1.499 0.865 2.364", "Ti 1.457 -0.840 -2.412", "Ti 0.001 1.682 -2.412", "Ti -1.458 -0.842 -2.413", "Ti 1.482 -2.573 -0.044", "Ti -1.488 2.570 -0.044", "Ti -1.480 -2.577 -0.045", "Ti -2.972 0.007 -0.045", "Ti 1.489 2.572 -0.046", "Ti 2.972 0.004 -0.046", "Ti -2.970 -1.715 2.346", "Ti 2.981 -1.715 2.347", "Ti 0.005 3.439 2.347", "Ti 0.000 -3.423 -2.404", "Ti -2.965 1.711 -2.404", "Ti 2.965 1.712 -2.404", "Ti 0.000 0.000 -4.663", "Ti -1.464 -0.845 4.628", "Ti 1.473 -0.843 4.627", "Ti 0.006 1.697 4.627", "Ti -1.464 -4.204 2.306", "Ti -4.373 0.834 2.306", "Ti 1.474 -4.204 2.308", "Ti -2.904 3.379 2.308", "Ti 2.932 -3.379 -2.361", "Ti 4.393 -0.849 -2.361", "Ti -1.460 4.229 -2.361"], "at_the_reference": ["Ag 0.000 0.000 0.000", "Ti 1.476 -0.852 2.329", "Ti 0.000 1.705 2.329", "Ti -1.476 -0.852 2.330", "Ti 1.474 -0.852 -2.332", "Ti 0.000 1.703 -2.332", "Ti -1.474 -0.851 -2.332", "Ti -1.427 -2.579 -0.007", "Ti -2.947 0.054 -0.007", "Ti 1.520 2.526 -0.007", "Ti 2.947 0.053 -0.007", "Ti 1.428 -2.580 -0.007", "Ti -1.520 2.526 -0.007", "Ti 2.960 1.709 2.344", "Ti 0.000 -3.418 2.344", "Ti -2.960 1.709 2.344", "Ti 2.960 1.709 -2.350", "Ti 0.000 -3.418 -2.351", "Ti -2.960 1.709 -2.351", "Ti 0.000 0.000 4.562", "Ti 0.001 0.001 -4.575", "Ti -4.392 -0.831 2.319", "Ti -2.916 -3.388 2.319", "Ti 2.916 -3.388 2.320", "Ti -1.476 4.220 2.320", "Ti 2.917 -3.388 -2.325", "Ti 4.393 -0.832 -2.325", "Ti -1.476 4.220 -2.325", "Ti 1.475 4.220 -2.325", "Ti -4.372 -2.524 -0.006"]}, "notes_on_the_results": {"doubts": ["r²SCAN gave the host's atoms moments of up to 0.4 μB, though it isn't a magnet. It tends to overstate metals' magnetism."]}, "run_times": ["r²SCAN relaxation of the perfect crystal, in the DFT code (2 atoms): 17 s on 8 vCPUs (AMD EPYC).", "r²SCAN relaxation of a fault, with single points of it and of the perfect crystal, in the DFT code (10 atoms): 127 s on 16 vCPUs (AMD EPYC).", "a search of a guest's sites and forms on the learned potential PET-MAD (120 atoms): 28 s on 16 vCPUs (AMD EPYC).", "r²SCAN runs of the wide cell without a guest, in the DFT code, 2 runs (120 atoms): 138 to 194 s each on 16 vCPUs (AMD EPYC, Intel Xeon).", "r²SCAN relaxation and single point of a guest at one site, in the DFT code, 5 runs (120 atoms): 1,041 to 7,490 s each on 32 vCPUs (AMD EPYC, AMD EPYC 9755).", "PBEsol search for the perfect crystal's volume, in the DFT code (2 atoms): 5 s on 8 vCPUs (AMD EPYC).", "PBEsol single points on r²SCAN's structures, in the DFT code, 3 runs (120 atoms): 469 to 984 s each on 16 vCPUs (AMD EPYC, Intel Xeon, Intel Xeon 6975P-C).", "RPBE search for the perfect crystal's volume, in the DFT code (2 atoms): 7 s on 8 vCPUs (AMD EPYC).", "RPBE single points on r²SCAN's structures, in the DFT code, 3 runs (120 atoms): 548 to 1,733 s each on 16 vCPUs (Intel Xeon)."]}